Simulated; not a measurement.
{"property": "formation energy and charge levels of a defect in a 2D semiconductor or insulator", "host": "monolayer PtSe₂ (1T)", "formula": "PtSe2", "defect": "Ag on a site of Pt beside a vacancy on a site of Se", "symbol": "Ag_Pt–v_Se", "series": ["Atoms on a site of Pt, beside a vacancy on a site of Se, in monolayer PtSe₂, with what is put in changing", "Monolayers with Ag on the site of a cation beside a vacancy on the site of an anion, with the host changing"], "method": "Plane-wave PAW DFT in our DFT code, on a free-standing monolayer that repeats only in its plane, with no symmetry and no vibrations. r²SCAN+rVV10 made 73 rough relaxations in a cell of 36 sites at one k-point, from different sites, remade bonds, random moves and net spins, and from the lowest neutral shapes among 120 relaxations in a learned potential. The search had no starts from the learned potential PET-MAD. In 3,051 other cases its starts gave a neutral form over 0.1 eV (4% of a typical gap) below the other first starts' in 1.0%, and such a form of another defect in 2.4%. That test covered only neutral states. r²SCAN+rVV10 relaxed the lowest few at each charge in the main cell of 75 sites at Γ, and HSE06, which has no dispersion here, relaxed the lowest few of those, and each charge's shape at the next. r²SCAN+rVV10 also tried HSE06's lowest. rev-vdW-DF2 relaxed only r²SCAN+rVV10's lowest, or failing that HSE06's. Each of these three functionals has its own lattice, which is held. Forces were brought under 0.025 eV/Å. The charges from −2 to +2 were tried. The screened hybrid is a single point on HSE06's structure. It is r²SCAN with a share of exact exchange that follows the sheet's calculated screening, from 6% at short range to 100% at long range. Spin–orbit coupling is only in the values that name it, which are single points with any moment along the normal. Each listed charge's lowest state in the main cell was tested by our DFT code's search for lower electronic states. A charged cell is corrected to a lone defect by our own form of the dielectric-slab correction (after Komsa and others, Phys. Rev. X 4, 031044), with r²SCAN+rVV10's static polarisabilities and the far atoms' potentials.", "lab_check_and_known_error": "This kind missed its lab check for levels, sites and ionisation energies, and passed it for the type of doping. The levels were measured by tunnelling in Mo and W dichalcogenides on substrates, while these sheets are free, and are themselves uncertain by 0.1 to 0.35 eV. With spin–orbit shifts added, HSE06's one-electron levels missed 21 measured depths by 0.30 eV on average (14% of the gap, against a mark of 10%), mostly by being shallower, and ordered 87% of clearly different pairs rightly. Its charge transition levels missed 12 by 0.29 eV (15%), the screened hybrid's by 0.27 (14%), and both ordered only 55% rightly. HSE06 had the measured type of doping in 24 of 26 cases, and the site, shape or spin in 10 of 14, some of them measured on thicker crystals, and two hosts' ionisation energies missed by 3% on average. Before doubtful measurements were set aside those were 25 of 29, 10 of 15 and, for three hosts, 6%. No formation energy was checked against a measurement. In r²SCAN+rVV10, and mostly in Mo and W dichalcogenides, a cell about twice as large moved formation energies and levels by 0.02 eV on average (under 1% of the mean energy or gap), though a shallow carrier's can move by 0.2. In that functional VASP repeated 49 formation energies to 0.02 eV on average (0.7% of their mean size), and 99 levels to under 0.01 eV (0.3% of the gap). In 59 cases from across this kind, a search with three times the starts found an HSE06 state that was over 0.1 eV lower (4% of a typical gap) at 10 of 195 charges, by up to 0.85 eV, though at none in a Mo or W dichalcogenide.", "definitions": "A defect counts as named while its guests stay near their sites and no other atom leaves its own by most of a bond. Other defects of the same atoms, such as swaps, weren't searched in full. Charge transition levels are thermodynamic, between the lowest shapes and spins found at each charge, and include the weakly screened energy of charging a sheet in vacuum. Of the band gaps, only the screened hybrid's and G₀W₀'s have that energy too, so a level just beyond another method's edge (a negative depth) can be inside a free sheet's gap. The screened hybrid's depths can be a few tenths of an eV too large, as its gap is mostly wider than G₀W₀'s and lacks spin–orbit coupling. A substrate or a dielectric would narrow the gap, and make donors and acceptors shallower. A carrier spreads over the cell if its mean weight on the outer half of the atoms is over 60% of that on all. A charge that is only such a carrier isn't counted, and a method that doesn't hold a charge has no value for its levels. A defect that is positive at mid-gap acts as a donor, and one that is negative as an acceptor, while a neutral one may still be a deep trap. There two charges are given where a level lies within 0.1 eV, and a neutral defect's spread carrier counts as given up. The screening length is 2π times the in-plane polarisability. One-electron levels are Kohn–Sham eigenvalues above that method's valence band, aligned by the far atoms with no charge correction. They're among the ten bands on either side of the last filled one, less those that spread over the cell. Without spin or spin–orbit coupling each holds two electrons. HSE06's solid reservoirs have r²SCAN+rVV10's cells, which are scaled to its own minimum unless they hold layers, chains or molecules. In a limit that is rich in one of the host's elements, the monolayer sets the other's, and no further compound is considered. A method in which the monolayer is unstable against its elements has no such limits. Heights count from the bent sheet, and nearest atoms are in Å from the defect's middle, with z along the normal. Moments are Hirshfeld's. A small v is a vacancy.", "notes": ["HSE06 suits metals poorly, so its formation energies that rest on metallic Pt are less sure, though the levels don't rest on that. In HSE06, r²SCAN+rVV10 and rev-vdW-DF2 that metal has a cohesion of about 4.9, 6.1 and 5.9 eV an atom.", "Ag_Pt–v_Se(-1) has opposed moments in HSE06, which favours them, so it may be a broken-symmetry stand-in for the true spin state. Its largest moment is 0.4 μB there, and 0.3 in r²SCAN+rVV10.", "Ag_Pt–v_Se(-2) has opposed moments in HSE06, which favours them, so it may be a broken-symmetry stand-in for the true spin state. Its largest moment is 0.4 μB there, and 0.3 in r²SCAN+rVV10.", "In HSE06 the level to the charge +2 lies well inside the valence band, and isn't listed."], "host_values": {"lattice_constants_Å": {"HSE06": [3.692], "r²SCAN+rVV10": [3.684], "rev-vdW-DF2": [3.719]}, "bonds_in_HSE06_Å": {"Pt–Se": [2.5]}, "band_gap_eV": {"HSE06": 1.98, "screened hybrid": 2.47, "r²SCAN+rVV10": 1.57, "rev-vdW-DF2": 1.3, "r²SCAN+rVV10 with spin–orbit coupling": 1.4, "G₀W₀ from r²SCAN, on HSE06's structure": 2.35}, "valence_band_from_the_vacuum_eV": {"HSE06": -6.13, "screened hybrid": -6.44, "r²SCAN+rVV10": -5.95, "rev-vdW-DF2": -5.86, "r²SCAN+rVV10 with spin–orbit coupling": -5.75}, "static_screening_length_in_r²SCAN+rVV10_Å": 45.9, "formation_energy_eV_per_formula_unit": {"HSE06": -1.55, "r²SCAN+rVV10": -1.06, "rev-vdW-DF2": -0.88}}, "formation_energy_when_neutral_eV": {"from fcc Ag, fcc Pt and solid Se (P3_121)": {"HSE06": 3.98, "r²SCAN+rVV10": 3.55, "rev-vdW-DF2": 3.17}, "on the two limits": "They are lower bounds, since a guest's own compounds with the host's elements may form first, which can raise them by several eV.", "Pt-rich, with Ag from fcc Ag": {"HSE06": 3.21, "r²SCAN+rVV10": 3.01, "rev-vdW-DF2": 2.73}, "Se-rich, with Ag from fcc Ag": {"HSE06": 2.43, "r²SCAN+rVV10": 2.48, "rev-vdW-DF2": 2.29}}, "energy_to_part_it_into_its_two_neutral_defects_eV": {"HSE06": 1.14, "r²SCAN+rVV10": 0.93, "rev-vdW-DF2": 0.84}, "charge_with_the_Fermi_level_at_mid_gap": {"HSE06": "0", "screened hybrid": "0", "r²SCAN+rVV10": "0", "rev-vdW-DF2": "0"}, "charges_stable_within_the_gap": {"HSE06": [1, 0, -1], "screened hybrid": [1, 0, -1]}, "charge_transition_levels": [{"transition": "(+1/0)", "from_the_vacuum_eV": {"HSE06": -5.73, "screened hybrid": -5.74, "r²SCAN+rVV10": -5.7, "rev-vdW-DF2": -5.67, "r²SCAN+rVV10 with spin–orbit coupling": -5.68}, "above_the_valence_band_eV": {"HSE06": 0.41, "screened hybrid": 0.71, "r²SCAN+rVV10": 0.25, "rev-vdW-DF2": 0.19, "r²SCAN+rVV10 with spin–orbit coupling": 0.07}, "below_the_conduction_band_eV": {"HSE06": 1.57, "screened hybrid": 1.77, "r²SCAN+rVV10": 1.32, "rev-vdW-DF2": 1.11, "r²SCAN+rVV10 with spin–orbit coupling": 1.33}}, {"transition": "(0/-1)", "from_the_vacuum_eV": {"HSE06": -4.95, "screened hybrid": -4.94, "r²SCAN+rVV10": -4.84, "rev-vdW-DF2": -4.82, "r²SCAN+rVV10 with spin–orbit coupling": -4.82}, "above_the_valence_band_eV": {"HSE06": 1.19, "screened hybrid": 1.5, "r²SCAN+rVV10": 1.11, "rev-vdW-DF2": 1.04, "r²SCAN+rVV10 with spin–orbit coupling": 0.94}, "below_the_conduction_band_eV": {"HSE06": 0.79, "screened hybrid": 0.97, "r²SCAN+rVV10": 0.46, "rev-vdW-DF2": 0.26, "r²SCAN+rVV10 with spin–orbit coupling": 0.46}}, {"transition": "(-1/-2)", "from_the_vacuum_eV": {"HSE06": -3.89, "screened hybrid": -3.87, "r²SCAN+rVV10": -3.83, "rev-vdW-DF2": -3.85, "r²SCAN+rVV10 with spin–orbit coupling": -3.83}, "above_the_valence_band_eV": {"HSE06": 2.25, "screened hybrid": 2.57, "r²SCAN+rVV10": 2.12, "rev-vdW-DF2": 2.01, "r²SCAN+rVV10 with spin–orbit coupling": 1.93}, "below_the_conduction_band_eV": {"HSE06": -0.27, "screened hybrid": -0.1, "r²SCAN+rVV10": -0.55, "rev-vdW-DF2": -0.71, "r²SCAN+rVV10 with spin–orbit coupling": -0.53}}], "agreement_of_the_methods": "HSE06, r²SCAN+rVV10 and rev-vdW-DF2 agree on the sign of the formation energy from the elements, and span 0.81 eV, or 20% of the largest. HSE06, screened hybrid, r²SCAN+rVV10 and rev-vdW-DF2 agree on its charge at mid-gap. From the vacuum, the 4 functionals' (+1/0) levels span 0.07 eV, or 4% of HSE06's gap. From the vacuum, the 4 functionals' (0/-1) levels span 0.13 eV, or 7% of HSE06's gap. From the vacuum, the 4 functionals' (-1/-2) levels span 0.06 eV, or 3% of HSE06's gap.", "states": [{"charge": 1, "method": "HSE06", "net_spin_μB": 0, "structure": "One Ag lies on a site of Pt, with 5 Se at 2.52 (×4) and 2.86 Å. A site of Se is empty, and around it Pt–Pt is 3.73 Å, against 3.69 Å in the perfect sheet. The two sites are 2.50 Å apart.", "Bader_charges_e": ["Ag +0.34"], "one_electron_levels_in_the_gap_eV": {"HSE06": ["0.23: filled, 80% on Se, 14% on Pt, 6% on Ag", "0.92: empty, 63% on Se, 34% on Pt", "1.15: empty, 69% on Se, 16% on Pt, 14% on Ag", "1.53: empty, 60% on Se, 37% on Pt"], "r²SCAN+rVV10 with spin–orbit coupling": ["0.00 (×2): filled", "0.42 (×2): empty", "0.59 (×2): empty", "0.93 (×2): empty"]}, "charge_correction_eV": 0.71, "nearest_atoms": ["Ag 0.00 -1.04 -0.06", "Se 1.85 -2.17 1.25", "Se -1.85 -2.17 1.25", "Se 1.88 0.03 -1.35", "Se -1.88 0.03 -1.35", "Pt -1.87 2.12 -0.07", "Pt 1.87 2.12 -0.07", "Se 0.00 -3.50 -1.53", "Se 0.00 3.17 -1.34", "Se -1.82 4.19 1.29", "Se 1.82 4.19 1.29", "Se 3.65 1.05 1.28", "Se -3.65 1.05 1.28", "Pt 1.84 -4.29 -0.05", "Pt -1.84 -4.29 -0.05", "Pt 3.70 -1.09 -0.04", "Pt -3.70 -1.09 -0.04"], "next_states_found": [{"higher_by_eV": {"HSE06": 0.2}, "net_spin_μB": 2, "structure": "One Ag lies 0.11 Å along the normal and 0.07 Å sideways from a site of Pt, with 5 Se at 2.50 (×4) and 3.03 Å. A site of Se is empty, and around it Pt–Pt is 3.67 Å, against 3.69 Å in the perfect sheet. The two sites are 2.50 Å apart."}]}, {"charge": 0, "method": "HSE06", "net_spin_μB": 1, "structure": "One Ag lies on a site of Pt, with 5 Se at 2.49, 2.52 (×3) and 2.93 Å. A site of Se is empty, and around it Pt–Pt is 3.69 Å, against 3.69 Å in the perfect sheet. The two sites are 2.50 Å apart.", "largest_moments_μB": ["Se 0.31", "Pt 0.29"], "Bader_charges_e": ["Ag +0.36"], "one_electron_levels_in_the_gap_eV": {"HSE06": ["0.22: up, filled, 78% on Se, 19% on Pt", "0.53: up, filled, 71% on Se, 26% on Pt", "1.22: up, empty, 62% on Se, 30% on Pt, 8% on Ag", "1.41: up, empty, 66% on Se, 24% on Pt, 9% on Ag", "0.38: down, filled, 81% on Se, 13% on Pt, 6% on Ag", "1.16: down, empty, 60% on Se, 37% on Pt", "1.34: down, empty, 70% on Se, 15% on Ag, 15% on Pt", "1.83: down, empty, 58% on Se, 41% on Pt"], "r²SCAN+rVV10 with spin–orbit coupling": ["0.08: filled", "0.22: filled", "0.40: filled", "0.67: empty", "0.72: empty", "0.78: empty", "0.91: empty", "1.17: empty"]}, "nearest_atoms": ["Ag -0.01 -1.05 -0.06", "Se 1.85 -2.16 1.23", "Se -1.84 -2.17 1.24", "Se 1.85 0.03 -1.32", "Se -1.88 0.05 -1.35", "Pt 1.84 2.13 -0.06", "Pt -1.85 2.14 -0.06", "Se 0.00 -3.57 -1.56", "Se 0.00 3.18 -1.32", "Se -1.80 4.21 1.30", "Se -3.64 1.04 1.29", "Se 3.66 1.06 1.26", "Se 1.84 4.21 1.27", "Pt -3.69 -1.08 -0.04", "Pt 3.70 -1.08 -0.04", "Pt 1.85 -4.29 -0.05", "Pt -1.84 -4.30 -0.05"], "next_states_found": [{"higher_by_eV": {"HSE06": 0.33}, "net_spin_μB": 3, "structure": "One Ag lies 0.06 Å along the normal and 0.14 Å sideways from a site of Pt, with 5 Se at 2.60 (×2), 2.62 (×2) and 2.82 Å. A site of Se is empty, and around it Pt–Pt is 3.73 Å, against 3.69 Å in the perfect sheet. The two sites are 2.50 Å apart."}]}, {"charge": -1, "method": "HSE06", "net_spin_μB": 0, "structure": "One Ag lies on a site of Pt, with 5 Se at 2.50 (×4) and 2.98 Å. A site of Se is empty, and around it Pt–Pt is 3.70 Å, against 3.69 Å in the perfect sheet. The two sites are 2.50 Å apart.", "largest_moments_μB": ["Se 0.36", "Se -0.36", "Pt -0.34", "Pt 0.34"], "Bader_charges_e": ["Ag +0.38"], "one_electron_levels_in_the_gap_eV": {"HSE06": ["0.31: up, filled, 77% on Se, 20% on Pt", "0.55: up, filled, 71% on Se, 25% on Pt", "1.44: up, empty, 70% on Se, 16% on Ag, 14% on Pt", "1.82: up, empty, 57% on Se, 42% on Pt", "0.31: down, filled, 77% on Se, 20% on Pt", "0.56: down, filled, 71% on Se, 25% on Pt", "1.44: down, empty, 70% on Se, 16% on Ag, 14% on Pt", "1.82: down, empty, 57% on Se, 42% on Pt"], "r²SCAN+rVV10 with spin–orbit coupling": ["0.23: filled", "0.27: filled", "0.52 (×2): filled", "0.90 (×2): empty", "1.19: empty", "1.25: empty"]}, "charge_correction_eV": 0.74, "nearest_atoms": ["Ag 0.00 -1.05 -0.04", "Se 1.85 -2.16 1.24", "Se -1.85 -2.16 1.24", "Se 1.85 0.03 -1.32", "Se -1.85 0.04 -1.32", "Pt 1.85 2.13 -0.05", "Pt -1.85 2.13 -0.05", "Se 0.00 -3.61 -1.56", "Se 0.00 3.16 -1.29", "Se 1.84 4.21 1.27", "Se -1.84 4.22 1.27", "Se 3.67 1.06 1.26", "Se -3.67 1.06 1.26", "Pt 3.70 -1.08 -0.04", "Pt -3.70 -1.08 -0.04", "Pt -1.84 -4.30 -0.04", "Pt 1.84 -4.30 -0.04"], "next_states_found": [{"higher_by_eV": {"HSE06": 0.08}, "net_spin_μB": 2, "structure": "One Ag lies on a site of Pt, with 5 Se at 2.50 (×3), 2.52 and 2.96 Å. A site of Se is empty, and around it Pt–Pt is 3.75 Å, against 3.69 Å in the perfect sheet. The two sites are 2.50 Å apart."}]}, {"charge": -2, "method": "HSE06", "net_spin_μB": 1, "structure": "One Ag lies 0.07 Å sideways from a site of Pt, with 5 Se at 2.58, 2.60 (×2), 2.62 and 2.93 Å. A site of Se is empty, and around it Pt–Pt is 3.73 Å, against 3.69 Å in the perfect sheet. The two sites are 2.50 Å apart.", "largest_moments_μB": ["Pt 0.36", "Se 0.35", "Se -0.34", "Pt -0.34", "Ag 0.20", "Se 0.19", "Se 0.18"], "Bader_charges_e": ["Ag +0.38"], "one_electron_levels_in_the_gap_eV": {"HSE06": ["0.10: up, filled, 82% on Se, 16% on Pt", "0.41: up, filled, 74% on Se, 22% on Pt", "0.71: up, filled, 71% on Se, 24% on Pt, 5% on Ag", "0.94: up, filled, 73% on Se, 15% on Ag, 12% on Pt", "1.89: up, empty, 57% on Se, 42% on Pt", "0.10: down, filled, 81% on Se, 16% on Pt", "0.22: down, filled, 78% on Se, 18% on Pt", "0.43: down, filled, 75% on Se, 21% on Pt", "0.77: down, filled, 71% on Se, 24% on Pt, 5% on Ag", "1.76: down, empty, 66% on Se, 19% on Pt, 15% on Ag"], "r²SCAN+rVV10 with spin–orbit coupling": ["0.07: filled", "0.13: filled", "0.31: filled", "0.37: filled", "0.66: filled", "0.70: filled", "0.85: filled", "1.18: empty", "1.27: empty", "1.32: empty"]}, "charge_correction_eV": 3.02, "nearest_atoms": ["Ag 0.00 -1.03 -0.05", "Se 1.92 -2.19 1.29", "Pt 1.86 2.11 -0.08", "Se -1.93 -2.20 1.29", "Pt -1.87 2.11 -0.08", "Se -1.94 0.04 -1.37", "Se 1.95 0.04 -1.40", "Se 0.00 -3.58 -1.50", "Se 0.00 3.13 -1.31", "Se 1.83 4.19 1.26", "Se -1.84 4.20 1.26", "Se 3.66 1.04 1.24", "Se -3.67 1.04 1.24", "Pt 3.71 -1.10 -0.04", "Pt -3.71 -1.09 -0.04", "Pt 1.85 -4.31 -0.02", "Pt -1.85 -4.31 -0.02"], "next_states_found": [{"higher_by_eV": {"HSE06": 0.06}, "net_spin_μB": 3, "structure": "One Ag lies 0.07 Å sideways from a site of Pt, with 5 Se at 2.60 (×2), 2.63 (×2) and 2.89 Å. A site of Se is empty, and around it Pt–Pt is 3.75 Å, against 3.69 Å in the perfect sheet. The two sites are 2.50 Å apart."}]}], "lowest_neutral_shapes_of_the_search": [{"method": "r²SCAN+rVV10, roughly, in the small cell", "above_the_lowest_eV": 0.0, "net_spin_μB": 1, "structure": "One Ag lies 0.05 Å sideways from a site of Pt, with 5 Se at 2.50, 2.52 (×2), 2.55 and 2.91 Å. A site of Se is empty, and around it Pt–Pt is 3.66 Å, against 3.68 Å in the perfect sheet. The two sites are 2.51 Å apart."}, {"method": "r²SCAN+rVV10, roughly, in the small cell", "above_the_lowest_eV": 1.64, "net_spin_μB": 1, "structure": "One Se lies 0.28 Å outwards and 1.08 Å sideways from a site of Se, with 1 Se at 2.53 Å, 1 Ag at 2.55 Å and 1 Pt at 2.70 Å. From it, that site's other neighbours are 1 Pt at 3.61 Å. One Ag lies 0.52 Å along the normal and 0.60 Å sideways from a site of Pt, with 4 Se at 2.49, 2.55, 2.63 and 2.87 Å and 2 Pt at 3.16 and 3.30 Å. From it, that site's other neighbours are 1 Se at 3.53 Å. A site of Se is empty, and around it Pt–Pt is 3.72 Å, against 3.68 Å in the perfect sheet. The sheet bends by 0.2 Å across the cell."}], "run_times": ["r²SCAN+rVV10 single point in our DFT code (36 atoms): 16 s on 4 vCPUs (AMD EPYC).", "r²SCAN+rVV10 rough relaxations of the search, up to eight in turn, in our DFT code, 17 runs (35 atoms): 56 to 1,108 s each on 4 vCPUs (AMD EPYC 9755).", "relaxations with a learned potential, and not DFT (35 atoms): 4 s on one shared H100.", "r²SCAN+rVV10 single point in our DFT code, 7 runs (74 to 75 atoms): 33 to 194 s each on 16 vCPUs (AMD EPYC, AMD EPYC 9755).", "r²SCAN+rVV10 relaxation in our DFT code, 12 runs (74 atoms): 97 to 346 s each on 16 vCPUs (AMD EPYC 9755, Intel Xeon 6975P-C).", "HSE06 single point in our DFT code (75 atoms): 15 s on one H200.", "HSE06 relaxation in our DFT code, 14 runs (74 atoms): 11 to 26 s each on one H100.", "HSE06 search for a lower electronic state in our DFT code, 5 runs (74 atoms): 27 to 49 s each on one H100.", "r²SCAN+rVV10 search for a lower electronic state in our DFT code, 5 runs (74 atoms): 308 to 1,162 s each on 16 vCPUs (AMD EPYC 9755, Intel Xeon 6975P-C).", "screened hybrid single point in our DFT code (75 atoms): 23 s on one H200.", "screened hybrid single point with a search for a lower electronic state in our DFT code, 5 runs (74 atoms): 43 to 105 s each on one H100.", "rev-vdW-DF2 single point in our DFT code (75 atoms): 21 s on 16 vCPUs (AMD EPYC).", "rev-vdW-DF2 relaxation with a search for a lower electronic state in our DFT code, 5 runs (74 atoms): 73 to 282 s each on 16 vCPUs (AMD EPYC 9755, Intel Xeon 6975P-C).", "r²SCAN+rVV10 spin–orbit single point in our DFT code (75 atoms): 12 s on one H100.", "r²SCAN+rVV10 spin–orbit single point with a search for a lower electronic state in our DFT code, 5 runs (74 atoms): 19 to 38 s each on one H100."]}